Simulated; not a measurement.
{"formula": "Rb3Am(PO4)2", "space_group": "P-3m1", "property": "refractive index and optical absorption", "method": {"name": "r²SCAN by independent particles, moved to HSE06's gap, without excitons, local fields, phonons or spin–orbit coupling", "program": "dft", "known_error": "We have no test on magnets, and in our tests on 54 other crystals with direct gaps over 1.2 eV, it missed the refractive index measured below the gap by 3% on average."}, "notes": ["Spin–orbit coupling, which is left out, splits a partly filled f shell, and may change the gap and this spectrum markedly.", "The onsets share the error of HSE06's gap. We have no test on such magnets, and in our tests on four magnetic dioxides of actinides HSE06 missed the measured gap by 0.3 eV on average.", "The remaining notes are on the crystal's structure and ground state.", "Nearly all the compounds of Am from which the hull is built are copies of like elements' compounds, so a missing competing phase is likelier than usual.", "A partly filled 5f shell has several states in r²SCAN, and a calculation can end in one that is up to 0.1 eV per atom above the lowest, with another gap and another ranking of the magnetic orders. In our tests against measurement, r²SCAN bound trivalent americium too weakly, by about 0.8 eV for each Am atom, and tetravalent by 0.4. So it can make americium divalent where it really isn't.", "The ground state's moments on americium are the spins alone, without the orbital moments that spin–orbit coupling brings. In trivalent americium, the usual kind, the orbital moment cancels the spin, so americium may really have no moment.", "r²SCAN puts the filled 5f levels of americium too high and the empty ones too low, so the real gap may be much wider than r²SCAN's, as it was by 1.5 to 2 eV in our tests of three dioxides.", "With spin–orbit coupling a gap in r²SCAN is usually too narrow, so it needn't be nearer the real one than the gap without.", "r²SCAN can choose the wrong magnetic order, or give one to a crystal that really has none."], "caution": "Some of these results are doubtful; see the notes after them.", "structure": {"cell": {"a": 5.843, "c": 7.995}, "sites": [["Rb", "1a", 0, 0, 0], ["Rb", "2d", "1/3", "2/3", 0.2634], ["Am", "1b", 0, 0, 0.5], ["P", "2d", "1/3", "2/3", 0.7362], ["O", "2d", "1/3", "2/3", 0.9249], ["O", "6i", 0.1893, 0.8107, 0.6674]], "relaxed_in": "r²SCAN", "starting_structure": "a guess, made by putting other elements into another crystal's structure, with its cell estimated from like compounds, by learned potentials and a fit to DFT's volumes"}, "values": {"refractive_index_at_long_wavelengths": 1.6, "electronic_permittivity": 2.57, "refractive_index_at_589_nm": 1.62, "refractive_index_at_589_nm_by_polarisation": {"across c": 1.62, "along c": 1.61}, "birefringence_at_long_wavelengths": 0.006, "birefringence_at_589_nm": 0.007, "abbe_number": 67, "onset_of_direct_absorption_at_1_per_μm_eV": 5.2, "onset_above_band_gap_eV": 1.69, "onset_of_direct_absorption_at_10_per_μm_eV": 5.27, "direct_absorption_at_589_nm_per_μm": 0, "efficiency_of_an_ideal_solar_cell_0.5_μm_thick_by_direct_absorption_percent": 0.1}, "ground_state": {"method": "r²SCAN", "program": "dft", "energy_above_hull_meV_per_atom": 0, "magnetic_order": "antiferromagnetic", "kind_of_order_is_decided_in_this_method": false}, "notes_on_the_results": {"notes": ["Every transition is moved up by 2.70 eV, which makes the least direct gap 3.51 eV, as in HSE06. That is also its band gap.", "The transition across r²SCAN's least direct gap is forbidden or nearly so: its Kane energy 2|p|²/m is under 0.01 eV. No transition at that point up to 3.0 eV higher has a mean Kane energy of 1 eV.", "Direct absorption that is under 1 per μm, but can still matter in a thick piece, begins at the least direct gap of 3.51 eV.", "Some polarisation reaches 1 per μm at 3.58 eV, but from 3.61 to 5.18 eV none does, and only at 5.31 eV do they all. By axis, it is first reached at 5.19 eV across c and 5.31 eV along c. In between, the strongest absorption falls back to 0.00 per μm, at 4.68 eV.", "Up to 11 eV, the mean ε₂, smoothed by 0.1 eV, has peaks of 0.53 at 5.4 eV and 1.0 at 8.1 eV.", "The shift exceeds the gap that it corrects, so the strength of the absorption near the edge is uncertain. Where that absorption is strong, the index is uncertain too, even at long wavelengths. In a magnet one shift for all transitions is crude, and those within an ion's own shell, which colour many such crystals, are missing. With Am, spin–orbit coupling could lower the edge by anything from almost nothing to about 1.2 eV, and no value from this spectrum is corrected for that. If p, d or f levels of Am form a band edge, spin–orbit coupling mixes them, which can brighten a weak or forbidden transition, though not one that parity forbids, and can shrink the spread between polarisations. r²SCAN misplaces the f levels of Am, so the transitions from or to them are unreliable.", "The order of its spins splits polarisations that the given structure makes alike, so the spread of the onsets is unsure, and the birefringence may owe something to that order.", "A weaker band lies below the main absorption, and the onset at 1 per μm may be either's.", "The remaining notes are on the crystal's structure and ground state.", "The magnetic order is undecided, since the lowest states are too close to rank with confidence.", "The gap depends on the order: in r²SCAN and on the same k-points, another state, with a net moment of 6.0 μB per formula unit, has a gap that is 0.09 eV narrower."]}, "run_times": {"this_property": ["HSE06 single point with band energies, 2 runs (28 atoms, 18 k-points, bands at 6 k-points, spin-polarised): 4.5 to 12 min each on 16 vCPUs.", "PBEsol+U single point, 2 runs (28 atoms, 8 k-points, spin-polarised): 35 to 52 s each on 4 vCPUs (Intel Xeon).", "PBEsol+U search for the lowest filling of the orbitals (28 atoms, 8 k-points, spin-polarised, light settings): 1.9 min on 4 vCPUs (Intel Xeon).", "r²SCAN single point with independent-particle optics, 2 runs (28 atoms, 120 k-points, spin-polarised): 3.2 min (1 k-point for the optics, 62 empty bands) and 51 min (120 empty bands, k·p interpolation between the k-points) on 16 vCPUs (Intel Xeon).", "Together these used 19 vCPU-hours."]}}